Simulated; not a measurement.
{"formula": "CuHPO4", "space_group": "R-3", "property": "surface energy and band edges", "of": {"face": "(1 1 -2 0)", "terminations": ["O, with Cu at 0.12 Å beneath it as cut", "O, with H at 0.09 Å, H at 0.67 Å, O at 0.77 Å, O at 0.93 Å and PO at 1.10 Å beneath it as cut"]}, "method": {"name": "r²SCAN on a slab, with HSE06 for the band edges that are marked so", "program": "dft"}, "notes": ["The cut parts a slightly buckled plane of atoms, and a face that ends in the whole plane can have very different values.", "The cut breaks 8.1 Cu–O (1.92 to 2.39 Å) and 1.6 H–O (0.99 Å) bonds per nm², besides 1.6 H···O (1.80 Å) hydrogen bonds, for the two new faces together.", "The slab's two sides differ, so its energy and stress are their means, and any pair of numbers is in the order of the terminations.", "The slab is bare and stoichiometric. A learned potential (PET-OMat) chose its cut and starting positions, from which r²SCAN relaxed it, with its middle held.", "The remaining notes are on the crystal's structure and ground state.", "r²SCAN can choose the wrong magnetic order, or give one to a crystal that really has none."], "caution": "Some of these results are doubtful; see the notes after them.", "values": {"mean_surface_energy_J_per_m2": null, "ionisation_energy_eV": null, "electron_affinity_eV": null}, "structure": {"cell": {"a": 16.051, "c": 6.656}, "sites": [["Cu", "18f", 0.0111, 0.2625, 0.1769], ["H", "18f", 0.0239, 0.8574, 0.2943], ["P", "18f", 0.0655, 0.4997, 0.2494], ["O", "18f", 0.0091, 0.6057, 0.7205], ["O", "18f", 0.025, 0.5658, 0.3095], ["O", "18f", 0.0464, 0.1788, 0.7263], ["O", "18f", 0.085, 0.234, 0.3632]], "relaxed_in": "r²SCAN", "starting_structure": "a measured one from the Crystallography Open Database", "slab": {"atoms": 252, "thickness_A": 24.1, "surface_cell": {"a": 10.27, "b": 12.83, "gamma": 69.3}}}, "ground_state": {"method": "r²SCAN", "program": "dft", "energy_above_hull_meV_per_atom": 0, "magnetic_order": "antiferromagnetic"}, "notes_on_the_results": {"notes": ["Those differ slightly, which adds to the error of any difference between the runs, and can by itself fail a check.", "The slab, or the cell that it's set against, may not have kept the crystal's state of spins and orbitals, since the slab has under a quarter of that cell's gap. So its figures are unreliable, and none is given as a value.", "The remaining notes are on the crystal's structure and ground state.", "Without a U, the gap in r²SCAN of a compound with moments on an open d shell can be several times too narrow."], "on_the_method": {"known_error": "None applies, since it gives no value."}}, "run_times": {"this_property": ["The learned potential PET-OMat, first guess at the structure, which DFT may not use (84 atoms): 11 s on 4 vCPUs (Intel Xeon).", "The learned potential PET-OMat, screening and relaxations of candidate slabs, 6 runs: from 9 s (at most 96 atoms) to 18 min (at most 200 atoms, 4 faces) on 16 vCPUs, summing to 35 min.", "r²SCAN relaxation in a fixed cell, 10 runs (spin-polarised, cell with vacuum): from 2.6 min (168 atoms, 2 k-points, 9 steps) to 17 min (252 atoms, 6 k-points, 9 steps) on 16 vCPUs, summing to 82 min.", "r²SCAN single point, 24 runs (spin-polarised): from 19 s (84 atoms, 12 k-points) to 18 min (252 atoms, 9 k-points, cell with vacuum) on 16 vCPUs, summing to 85 min.", "r²SCAN single point (252 atoms, 30 k-points, spin-polarised, cell with vacuum): 29 min on 32 vCPUs (Intel Xeon).", "r²SCAN single point with band energies, 6 runs (spin-polarised): from 17 s (84 atoms, 2×2×2 k-mesh, bands at 1 k-point) to 17 min (252 atoms, 9 k-points, bands at 14 k-points, cell with vacuum) on 16 vCPUs, summing to 56 min.", "HSE06 single point with band energies (84 atoms, 4 k-points, bands at 2 k-points, spin-polarised): 2.0 min on 32 vCPUs (Intel Xeon).", "HSE06 single point, 4 runs (168 atoms, spin-polarised, cell with vacuum): from 12 min (2 k-points) to 51 min (4 k-points) on 16 vCPUs (Intel Xeon), summing to 1.8 h.", "HSE06 single point (168 atoms, 4 k-points, spin-polarised, cell with vacuum): 17 min on 32 vCPUs (Intel Xeon).", "r²SCAN relaxation in a fixed cell (168 atoms, 4 k-points, spin-polarised, cell with vacuum, 16 steps): 3.2 h on 16 vCPUs (Intel Xeon).", "Together these used 174 vCPU-hours.", "These runs were for 6 cuts of its faces together."]}}